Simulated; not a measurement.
{"formula": "Ca3Ni4Si4", "space_group": "I-43m", "property": "surface energy and work function", "of": {"face": "(1 1 0)", "termination": "half a plane of Ca, with Si at 0.64 Å beneath it as cut"}, "method": {"name": "r²SCAN on a slab", "program": "dft", "known_error": "In our r²SCAN tests, work functions were 0.2 eV too low on average and up to 0.7 (37 faces of 16 crystals), and five elements' mean surface energies within 21% of measurement; compounds' are untested."}, "notes": ["The slab has no spin, so any moment that Ni would take up at the face is left out.", "The surface stress is rough: in our test on one face of a metal, it went from 0.8 to 1.9 N/m with the mesh and the thickness.", "The cut leaves half of one plane on each side, and a face that ends in a whole plane can have very different values.", "The cut breaks 11.1 Ca–Ca (3.58 Å), 11.1 Ca–Ni (2.95 Å), 11.1 Ca–Si (2.93 Å) and 5.5 Ni–Si (2.23 Å) bonds per nm², besides 16.6 Ca–Si (3.44 Å) contacts, for the two new faces together.", "The slab is bare and stoichiometric. A learned potential (PET-OMat) chose its cut and starting positions, from which r²SCAN relaxed it. A reconstruction may have been missed, and no other thickness was tried."], "structure": {"cell": {"a": 7.15}, "sites": [["Ca", "6b", 0, 0.5, 0.5], ["Ni", "8c", 0.1335, 0.1335, 0.1335], ["Si", "8c", 0.3134, 0.3134, 0.3134]], "relaxed_in": "r²SCAN", "starting_structure": "a calculated one from the Alexandria database", "slab": {"atoms": 66, "thickness_A": 15.2, "surface_cell": {"a": 7.15, "b": 10.11, "gamma": 90.0}}}, "values": {"surface_energy_J_per_m2": 1.4, "work_function_eV": 2.92, "tensile_surface_stress_averaged_over_directions_N_per_m": 1.4, "outer_atoms_move_out_from_slab_middle_A": {"Ca": -0.14}}, "ground_state": {"method": "r²SCAN", "program": "dft", "energy_above_hull_meV_per_atom": 8, "magnetic_order": "none"}, "notes_on_the_results": {"notes": ["Another cut of this face gives 1.3 J/m², as the mean of its two sides."]}, "run_times": {"this_property": ["The learned potential PET-OMat, first guess at the structure, which DFT may not use (11 atoms): 5 s on 4 vCPUs (AMD EPYC).", "The learned potential PET-OMat, screening and relaxations of candidate slabs, 3 runs (at most 112 atoms): from 74 s (1 face) to 3.5 min (7 faces) on 16 vCPUs, summing to 6.1 min.", "r²SCAN relaxation in a fixed cell, 5 runs (cell with vacuum): from 30 s (33 atoms, 36 k-points, 4 steps) to 8.5 min (66 atoms, 18 k-points, 5 steps) on 16 vCPUs, summing to 15 min.", "r²SCAN relaxation in a fixed cell (66 atoms, 24 k-points, cell with vacuum, 5 steps): 8 s on one H100 GPU.", "r²SCAN single point, 8 runs: from 33 s (33 atoms, 81 k-points, cell with vacuum) to 6.3 min (66 atoms, 32 k-points, cell with vacuum) on 16 vCPUs, summing to 18 min.", "r²SCAN single point, 2 runs (11 atoms): 2.0 min (1,053 k-points) and 3.7 min (1,216 k-points) on 4 vCPUs (Intel Xeon).", "r²SCAN single point (22 atoms, 608 k-points): 8 s on one H100 GPU.", "Together these used 11 vCPU-hours and 15 s of an H100.", "These runs were for 6 cuts of its faces together."]}}